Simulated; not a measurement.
{"material": "NbAl₃ on Si(111)", "family": "metallic compounds on silicon and germanium", "design": {"semiconductor": "Si", "face": "(111)", "contact": "NbAl3"}, "name": "NbAl₃ on Si(111)", "semiconductor": "Si", "semiconductor_face": "(111)", "contact": "NbAl3", "contact_structure": "D0₂₂", "contact_space_group": "I4/mmm", "spin": "none, so any magnetic order is left out", "terminating_element": null, "segregated_element": null, "method": "Periodic cells of alternating semiconductor and contact, each with two interfaces and its own orientation of the contact, which takes the strain. The learned potential PET-MAD chose each cell's endings and arrangement. Our DFT code then relaxed all but the semiconductor's middle in r²SCAN (PAW, 480 eV). A barrier joins r²SCAN's Fermi level to the bulk's HSE06 band edges through the electrostatic potential in that middle, with spin–orbit coupling in the valence edge. It and the interface energy are means of the cell's two interfaces. The interface energy is against the bulk semiconductor and the strained contact, whose strain energy is the learned potential's, at the chemical potentials given, which are in the middle of any range that is left free, and against the pure element for any added atoms. That with no reservoir has each cell at the potentials that favour it least, of those that the two crystals allow. A relaxation has settled once its forces are under 0.12 eV/Å and the next step promises under 0.03 eV, or once they are under 0.35 eV/Å and two steps have gained under 0.03 eV.", "check_against_measurements": {"summary": "This method failed its comparison with measurements on such contacts. Against published barriers of 12 compound contacts on Si and Ge, half of them sputtered nitrides and most with one reading, it was 0.30 eV off (root mean square). The difference between two contacts was 0.36 eV off, which is worse than the 0.26 eV of predicting none, and had the right sign in only 7 of 18 pairs that differ by 0.2 eV or more. Three of the nitrides, including the worst miss, had an amorphous layer at the interface, which the calculation lacks, but it fails without them too. SiGe and interface energies are unchecked. So these values are this method's, and aren't known to be a real contact's.", "properties": {}}, "notes": ["every interface is clean and at 0 K; the search lets the outer 3 to 4 Å of each crystal mix, which for a reactive metal can take up most or all of the contact, as that may be only 11 Å thick", "the search is short and can miss the lowest arrangement, and the barriers have no image lowering or band bending", "the k-mesh is shifted to leave out the zone's centre, so states at a band's very edge aren't sampled; a negative barrier means that the Fermi level lies in the band, and its size is rough", "VASP supplied the band edges' small steps from the k-mesh to the true extrema, and the spin–orbit shift"], "electron_barrier_eV": 0.61, "hole_barrier_eV": 0.51, "hse06_band_gap_eV": 1.12, "interface_energy_J_per_m2": 1.29, "interface_energy_with_no_reservoir_J_per_m2": 1.36, "values_are": "means over the cells", "cells_without_a_result": 0, "barrier_standard_error_eV": 0.08, "barrier_standard_error_is": "from these cells' scatter", "chemical_potentials_against_the_elements_eV": {"Si": 0.0, "Nb": -0.96, "Al": -0.32}, "cells": [{"contact_face": "(101)", "contact_strains_percent": [1.9, -7.0], "area_angstrom2": 102.5, "formula": "Al65Nb24Si130", "electron_barrier_eV": 0.54, "hole_barrier_eV": 0.58, "interface_energy_J_per_m2": 1.3, "k_mesh": [4, 4, 1], "largest_force_eV_per_angstrom": 0.045, "relaxation_settled": true, "thickest_mixed_layer_angstrom": 1.0, "contact_atoms": 89, "contact_atoms_over_3.6_angstrom_from_the_semiconductors": 53, "structure_from_the_learned_potential": {"lattice_angstrom": [[-1.923, 9.993, 0.0], [-9.616, -3.331, 0.0], [1.626, -0.764, 39.009]], "species": ["Al", "Al", "Al", "Al", "Al", "Al", "Al", "Al", "Al", "Al", "Al", "Al", "Nb", "Nb", "Nb", "Nb", "Nb", "Nb", "Al", "Al", "Al", "Al", "Al", "Al", "Si", "Si", "Si", "Si", "Si", "Si", "Si", "Si", "Si", "Si", "Si", "Si", "Si", "Si", "Si", "Si", "Si", "Si", "Si", "Si", "Si", "Si", "Si", "Si", "Si", "Si", "Si", "Si", "Si", "Si", "Si", "Si", "Si", "Si", "Si", "Si", "Si", "Si", "Si", "Si", "Si", "Si", "Si", "Si", "Si", "Si", "Si", "Si", "Si", "Si", "Si", "Si", "Si", "Si", "Si", "Si", "Si", "Si", "Si", "Si", "Si", "Si", "Si", "Si", "Si", "Si", "Si", "Si", "Si", "Si", "Si", "Si", "Si", "Si", "Si", "Si", "Si", "Si", "Si", "Si", "Si", "Si", "Si", "Si", "Si", "Si", "Si", "Si", "Si", "Si", "Si", "Si", "Si", "Si", "Si", "Si", "Si", "Si", "Si", "Si", "Si", "Si", "Si", "Si", "Si", "Si", "Si", "Si", "Si", "Si", "Si", "Si", "Si", "Si", "Si", "Si", "Si", "Si", "Si", "Si", "Si", "Si", "Si", "Si", "Si", "Si", "Si", "Si", "Si", "Al", "Al", "Al", "Al", "Al", "Si", "Nb", "Nb", "Nb", "Nb", "Nb", "Nb", "Al", "Al", "Al", "Al", "Al", "Al", "Al", "Al", "Al", "Al", "Al", "Al", "Al", "Al", "Al", "Al", "Al", "Al", "Nb", "Nb", "Nb", "Nb", "Nb", "Nb", "Al", "Al", "Al", "Al", "Al", "Al", "Al", "Al", "Al", "Al", "Al", "Al", "Al", "Al", "Al", "Al", "Al", "Al", "Nb", "Nb", "Nb", "Nb", "Nb", "Nb", "Al", "Al", "Al", "Al", "Al", "Al"], "cartesian_positions_angstrom": [[-8.768, 5.0, -17.701], [-2.698, 8.925, -17.691], [-5.227, 4.499, -17.665], [-4.357, -0.464, -17.618], [-1.718, 3.964, -17.578], [-7.772, 0.08, -17.561], [-4.787, 7.242, -16.866], [-6.334, -2.193, -16.826], [-0.346, 1.727, -16.754], [-3.862, 2.284, -16.737], [-10.851, 3.36, -16.733], [-7.321, 2.806, -16.729], [-10.379, 6.124, -15.978], [-6.885, 5.588, -15.938], [-2.396, 0.03, -15.87], [-3.385, 5.092, -15.78], [-9.45, 1.139, -15.612], [-5.879, 0.632, -15.559], [-7.983, -1.174, -15.026], [-2.982, 7.688, -14.95], [-8.908, 3.89, -14.914], [-5.481, 3.372, -14.893], [-6.231, 8.157, -14.915], [-2.125, 2.856, -14.855], [-8.466, 6.72, -14.294], [-0.432, 0.474, -14.203], [-5.192, 5.786, -13.988], [-1.605, 5.638, -13.933], [-7.559, 1.816, -13.915], [-3.904, 1.14, -13.88], [-10.589, 5.172, -13.536], [-6.063, -0.969, -13.466], [-9.732, -0.597, -13.451], [-4.375, 9.153, -13.423], [-5.643, 5.578, -11.618], [-3.814, 2.078, -11.58], [-7.635, 2.19, -11.536], [-1.86, 5.53, -11.54], [-9.678, 5.516, -11.401], [-5.802, -1.098, -11.197], [-3.871, 8.915, -11.196], [-9.58, -0.999, -11.19], [-5.7, 3.329, -10.809], [-7.644, 6.593, -10.728], [-9.569, 3.272, -10.661], [-3.774, 6.632, -10.649], [-1.99, 3.334, -10.648], [-9.598, -3.277, -10.545], [-3.874, 0.011, -10.454], [-7.667, 0.089, -10.45], [-5.747, 3.337, -8.369], [-7.669, 6.622, -8.322], [-9.594, 3.314, -8.285], [-3.817, 6.652, -8.278], [-1.97, 3.336, -8.271], [-11.525, 6.681, -8.203], [-3.857, 0.009, -8.142], [-7.69, 0.03, -8.139], [-7.669, 4.417, -7.492], [-1.9, 7.767, -7.473], [-5.759, 7.746, -7.475], [-3.866, 4.445, -7.467], [-7.65, -2.228, -7.463], [-9.652, 1.11, -7.455], [-1.919, 1.126, -7.442], [-5.766, 1.158, -7.437], [-7.693, -2.221, -5.104], [-9.616, 1.11, -5.104], [-5.77, 7.773, -5.104], [-5.77, 1.11, -5.104], [-7.693, 4.442, -5.104], [-1.923, 7.773, -5.104], [-1.923, 1.11, -5.104], [-3.846, 4.442, -5.104], [-5.77, -1.11, -4.318], [-7.693, 2.221, -4.318], [-3.846, 8.883, -4.318], [-3.846, 2.221, -4.318], [-5.77, 5.552, -4.318], [-9.616, 5.552, -4.318], [-9.616, -1.11, -4.318], [-1.923, 5.552, -4.318], [-5.77, -1.11, -1.963], [-7.693, 2.221, -1.963], [-3.846, 8.883, -1.963], [-3.846, 2.221, -1.963], [-5.77, 5.552, -1.963], [-9.616, 5.552, -1.963], [-9.616, -1.11, -1.963], [-1.923, 5.552, -1.963], [-3.846, 0.0, -1.178], [-5.77, 3.331, -1.178], [-1.923, 9.993, -1.178], [-1.923, 3.331, -1.178], [-3.846, 6.662, -1.178], [-7.693, 6.662, -1.178], [-7.693, 0.0, -1.178], [-9.616, 3.331, -1.178], [-3.846, 0.0, 1.178], [-5.77, 3.331, 1.178], [-1.923, 9.993, 1.178], [-1.923, 3.331, 1.178], [-3.846, 6.662, 1.178], [-7.693, 6.662, 1.178], [-7.693, 0.0, 1.178], [-9.616, 3.331, 1.178], [-1.923, 1.11, 1.963], [-3.846, 4.442, 1.963], [-7.693, -2.221, 1.963], [-9.616, 1.11, 1.963], [-1.923, 7.773, 1.963], [-5.77, 7.773, 1.963], [-5.77, 1.11, 1.963], [-7.693, 4.442, 1.963], [-1.923, 1.11, 4.318], [-3.846, 4.442, 4.318], [-7.693, -2.221, 4.318], [-9.616, 1.11, 4.318], [-1.923, 7.773, 4.318], [-5.77, 7.773, 4.318], [-5.77, 1.11, 4.318], [-7.693, 4.442, 4.318], [-9.616, -1.11, 5.104], [-1.923, 5.552, 5.104], [-5.77, -1.11, 5.104], [-7.693, 2.221, 5.104], [-9.616, 5.552, 5.104], [-3.846, 8.883, 5.104], [-3.846, 2.221, 5.104], [-5.77, 5.552, 5.104], [-5.806, -1.111, 7.42], [-3.914, 8.854, 7.411], [-5.703, 5.557, 7.41], [-9.649, -1.138, 7.468], [-9.645, 5.553, 7.47], [-3.84, 2.187, 7.521], [-7.667, 2.245, 7.532], [-1.888, 5.589, 7.536], [-7.664, 6.648, 8.126], [-2.016, 9.938, 8.222], [-7.731, -0.031, 8.236], [-1.914, 3.331, 8.277], [-3.906, -0.084, 8.298], [-5.71, 3.376, 8.306], [-3.826, 6.697, 8.321], [-9.55, 3.397, 8.397], [-6.681, 6.552, 10.234], [-2.495, 9.301, 10.436], [-5.429, 4.181, 10.542], [-7.812, -0.17, 10.569], [-4.248, -0.884, 10.554], [-1.863, 3.528, 10.613], [-9.171, 4.245, 10.669], [-4.218, 7.045, 10.803], [-3.954, 1.713, 11.428], [-7.468, 2.223, 11.444], [-1.457, 6.041, 11.475], [-8.666, 7.332, 11.433], [-0.393, 1.237, 11.709], [-7.135, 4.945, 12.266], [-3.543, 4.432, 12.307], [-2.427, -0.491, 12.337], [-9.595, 0.455, 12.359], [-6.019, -0.021, 12.366], [-10.543, 5.546, 12.421], [-6.465, 7.688, 13.066], [-5.612, 2.741, 13.214], [-3.095, 7.179, 13.238], [-9.145, 3.232, 13.265], [-2.113, 2.202, 13.275], [-8.131, -1.682, 13.362], [-5.202, 5.486, 14.119], [-1.622, 4.937, 14.143], [-7.682, 1.045, 14.161], [-8.617, 6.089, 14.16], [-4.131, 0.531, 14.149], [-0.639, -0.055, 14.225], [-4.697, 8.255, 15.033], [-3.729, 3.271, 15.055], [-10.758, 4.352, 15.039], [-9.809, -0.622, 15.085], [-7.242, 3.793, 15.058], [-6.165, -1.2, 15.026], [-2.269, 1.042, 15.981], [-3.253, 6.016, 15.924], [-8.348, -2.856, 15.966], [-9.328, 2.123, 15.96], [-6.758, 6.575, 15.99], [-5.789, 1.58, 15.948], [-4.36, -0.641, 16.866], [-5.338, 4.348, 16.85], [-2.772, 8.786, 16.845], [-1.816, 3.798, 16.852], [-8.866, 4.896, 16.849], [-7.868, -0.104, 16.831], [-4.847, 7.102, 17.752], [-3.904, 2.118, 17.76], [-1.348, 6.551, 17.748], [-0.357, 1.569, 17.774], [-7.42, 2.66, 17.75], [-8.398, 7.669, 17.77], [-2.464, -0.12, 18.658], [-3.423, 4.868, 18.65], [-10.487, 5.985, 18.658], [-9.506, 0.978, 18.648], [-6.97, 5.423, 18.642], [-5.997, 0.428, 18.659], [-1.997, 2.645, 19.564], [-2.971, 7.653, 19.565], [-8.082, -1.22, 19.59], [-9.049, 3.742, 19.548], [-6.49, 8.193, 19.525], [-5.519, 3.185, 19.558], [-4.104, 0.973, 20.438], [-5.066, 5.958, 20.406], [-0.588, 0.432, 20.459], [-1.498, 5.401, 20.443], [-8.587, 6.55, 20.445], [-7.614, 1.506, 20.463]]}, "structure_relaxed_in_r2scan": {"lattice_angstrom": [[-1.923, 9.993, 0.0], [-9.616, -3.331, 0.0], [1.592, -0.808, 39.027]], "species": ["Al", "Al", "Al", "Al", "Al", "Al", "Al", "Al", "Al", "Al", "Al", "Al", "Nb", "Nb", "Nb", "Nb", "Nb", "Nb", "Al", "Al", "Al", "Al", "Al", "Al", "Si", "Si", "Si", "Si", "Si", "Si", "Si", "Si", "Si", "Si", "Si", "Si", "Si", "Si", "Si", "Si", "Si", "Si", "Si", "Si", "Si", "Si", "Si", "Si", "Si", "Si", "Si", "Si", "Si", "Si", "Si", "Si", "Si", "Si", "Si", "Si", "Si", "Si", "Si", "Si", "Si", "Si", "Si", "Si", "Si", "Si", "Si", "Si", "Si", "Si", "Si", "Si", "Si", "Si", "Si", "Si", "Si", "Si", "Si", "Si", "Si", "Si", "Si", "Si", "Si", "Si", "Si", "Si", "Si", "Si", "Si", "Si", "Si", "Si", "Si", "Si", "Si", "Si", "Si", "Si", "Si", "Si", "Si", "Si", "Si", "Si", "Si", "Si", "Si", "Si", "Si", "Si", "Si", "Si", "Si", "Si", "Si", "Si", "Si", "Si", "Si", "Si", "Si", "Si", "Si", "Si", "Si", "Si", "Si", "Si", "Si", "Si", "Si", "Si", "Si", "Si", "Si", "Si", "Si", "Si", "Si", "Si", "Si", "Si", "Si", "Si", "Si", "Si", "Si", "Al", "Al", "Al", "Al", "Al", "Si", "Nb", "Nb", "Nb", "Nb", "Nb", "Nb", "Al", "Al", "Al", "Al", "Al", "Al", "Al", "Al", "Al", "Al", "Al", "Al", "Al", "Al", "Al", "Al", "Al", "Al", "Nb", "Nb", "Nb", "Nb", "Nb", "Nb", "Al", "Al", "Al", "Al", "Al", "Al", "Al", "Al", "Al", "Al", "Al", "Al", "Al", "Al", "Al", "Al", "Al", "Al", "Nb", "Nb", "Nb", "Nb", "Nb", "Nb", "Al", "Al", "Al", "Al", "Al", "Al"], "cartesian_positions_angstrom": [[-8.742, 5.047, -17.709], [-2.671, 8.968, -17.69], [-5.206, 4.541, -17.68], [-4.323, -0.453, -17.635], [-1.697, 3.983, -17.583], [-7.808, 0.096, -17.567], [-4.757, 7.27, -16.876], [-6.334, -2.187, -16.816], [-0.337, 1.733, -16.742], [-3.85, 2.325, -16.728], [-10.813, 3.396, -16.719], [-7.306, 2.849, -16.753], [-10.341, 6.151, -15.964], [-6.84, 5.635, -15.939], [-2.411, 0.078, -15.885], [-3.364, 5.112, -15.767], [-9.44, 1.16, -15.632], [-5.9, 0.66, -15.639], [-7.967, -1.182, -15.0], [-2.96, 7.748, -14.988], [-8.82, 3.946, -14.905], [-5.499, 3.404, -14.879], [-6.23, 8.193, -14.96], [-2.123, 2.844, -14.816], [-8.386, 6.726, -14.24], [-0.424, 0.456, -14.19], [-5.162, 5.851, -13.942], [-1.605, 5.707, -13.889], [-7.57, 1.895, -13.916], [-3.934, 1.096, -13.89], [-10.58, 5.051, -13.558], [-5.999, -0.872, -13.493], [-9.71, -0.566, -13.458], [-4.436, 9.119, -13.423], [-5.656, 5.574, -11.6], [-3.822, 2.07, -11.582], [-7.649, 2.175, -11.523], [-1.872, 5.512, -11.51], [-9.686, 5.506, -11.418], [-5.813, -1.094, -11.21], [-3.88, 8.905, -11.196], [-9.591, -1.013, -11.199], [-5.708, 3.315, -10.804], [-7.663, 6.597, -10.745], [-9.579, 3.27, -10.647], [-3.785, 6.626, -10.627], [-1.994, 3.31, -10.639], [-9.606, -3.289, -10.558], [-3.881, 0.004, -10.446], [-7.679, 0.067, -10.437], [-5.752, 3.326, -8.367], [-7.685, 6.62, -8.331], [-9.594, 3.306, -8.276], [-3.823, 6.65, -8.261], [-1.982, 3.324, -8.265], [-11.538, 6.673, -8.214], [-3.869, -0.001, -8.136], [-7.702, 0.019, -8.131], [-7.669, 4.417, -7.494], [-1.902, 7.764, -7.472], [-5.773, 7.737, -7.474], [-3.874, 4.439, -7.464], [-7.664, -2.237, -7.464], [-9.663, 1.102, -7.452], [-1.928, 1.116, -7.442], [-5.778, 1.149, -7.434], [-7.693, -2.221, -5.104], [-9.616, 1.11, -5.104], [-5.77, 7.773, -5.104], [-5.77, 1.11, -5.104], [-7.693, 4.442, -5.104], [-1.923, 7.773, -5.104], [-1.923, 1.11, -5.104], [-3.846, 4.442, -5.104], [-5.77, -1.11, -4.318], [-7.693, 2.221, -4.318], [-3.846, 8.883, -4.318], [-3.846, 2.221, -4.318], [-5.77, 5.552, -4.318], [-9.616, 5.552, -4.318], [-9.616, -1.11, -4.318], [-1.923, 5.552, -4.318], [-5.77, -1.11, -1.963], [-7.693, 2.221, -1.963], [-3.846, 8.883, -1.963], [-3.846, 2.221, -1.963], [-5.77, 5.552, -1.963], [-9.616, 5.552, -1.963], [-9.616, -1.11, -1.963], [-1.923, 5.552, -1.963], [-3.846, 0.0, -1.178], [-5.77, 3.331, -1.178], [-1.923, 9.993, -1.178], [-1.923, 3.331, -1.178], [-3.846, 6.662, -1.178], [-7.693, 6.662, -1.178], [-7.693, 0.0, -1.178], [-9.616, 3.331, -1.178], [-3.846, 0.0, 1.178], [-5.77, 3.331, 1.178], [-1.923, 9.993, 1.178], [-1.923, 3.331, 1.178], [-3.846, 6.662, 1.178], [-7.693, 6.662, 1.178], [-7.693, 0.0, 1.178], [-9.616, 3.331, 1.178], [-1.923, 1.11, 1.963], [-3.846, 4.442, 1.963], [-7.693, -2.221, 1.963], [-9.616, 1.11, 1.963], [-1.923, 7.773, 1.963], [-5.77, 7.773, 1.963], [-5.77, 1.11, 1.963], [-7.693, 4.442, 1.963], [-1.923, 1.11, 4.318], [-3.846, 4.442, 4.318], [-7.693, -2.221, 4.318], [-9.616, 1.11, 4.318], [-1.923, 7.773, 4.318], [-5.77, 7.773, 4.318], [-5.77, 1.11, 4.318], [-7.693, 4.442, 4.318], [-9.616, -1.11, 5.104], [-1.923, 5.552, 5.104], [-5.77, -1.11, 5.104], [-7.693, 2.221, 5.104], [-9.616, 5.552, 5.104], [-3.846, 8.883, 5.104], [-3.846, 2.221, 5.104], [-5.77, 5.552, 5.104], [-5.794, -1.117, 7.42], [-3.901, 8.873, 7.403], [-5.684, 5.567, 7.395], [-9.638, -1.127, 7.472], [-9.631, 5.548, 7.469], [-3.851, 2.193, 7.541], [-7.659, 2.247, 7.539], [-1.883, 5.602, 7.539], [-7.643, 6.638, 8.121], [-1.999, 9.944, 8.22], [-7.715, -0.033, 8.251], [-1.912, 3.338, 8.278], [-3.905, -0.087, 8.311], [-5.716, 3.401, 8.329], [-3.81, 6.723, 8.304], [-9.54, 3.394, 8.406], [-6.669, 6.476, 10.231], [-2.48, 9.282, 10.42], [-5.441, 4.265, 10.542], [-7.82, -0.174, 10.573], [-4.296, -0.858, 10.558], [-1.854, 3.605, 10.602], [-9.185, 4.232, 10.689], [-4.237, 7.083, 10.769], [-3.995, 1.691, 11.48], [-7.48, 2.222, 11.47], [-1.474, 6.052, 11.492], [-8.599, 7.322, 11.473], [-0.376, 1.212, 11.739], [-7.141, 4.921, 12.341], [-3.552, 4.433, 12.315], [-2.441, -0.452, 12.345], [-9.602, 0.484, 12.374], [-6.03, -0.016, 12.396], [-10.556, 5.569, 12.415], [-6.445, 7.728, 13.1], [-5.627, 2.733, 13.249], [-3.134, 7.21, 13.229], [-9.154, 3.255, 13.281], [-2.109, 2.215, 13.256], [-8.143, -1.668, 13.365], [-5.198, 5.492, 14.146], [-1.627, 4.971, 14.162], [-7.698, 1.066, 14.187], [-8.641, 6.113, 14.172], [-4.14, 0.528, 14.184], [-0.647, -0.059, 14.237], [-4.711, 8.254, 15.081], [-3.726, 3.256, 15.087], [-10.778, 4.346, 15.062], [-9.826, -0.622, 15.111], [-7.257, 3.794, 15.082], [-6.185, -1.202, 15.068], [-2.283, 1.041, 16.001], [-3.266, 6.028, 15.946], [-8.361, -2.848, 15.992], [-9.345, 2.131, 15.99], [-6.769, 6.574, 16.002], [-5.8, 1.587, 15.975], [-4.372, -0.626, 16.889], [-5.346, 4.356, 16.859], [-2.78, 8.802, 16.862], [-1.821, 3.816, 16.866], [-8.876, 4.909, 16.86], [-7.88, -0.087, 16.841], [-4.874, 7.11, 17.774], [-3.907, 2.12, 17.777], [-1.356, 6.56, 17.761], [-0.372, 1.577, 17.78], [-7.432, 2.672, 17.764], [-8.399, 7.672, 17.784], [-2.478, -0.123, 18.684], [-3.436, 4.863, 18.675], [-10.498, 5.977, 18.679], [-9.518, 0.976, 18.668], [-6.984, 5.413, 18.665], [-6.014, 0.43, 18.689], [-2.002, 2.651, 19.579], [-2.984, 7.65, 19.567], [-8.1, -1.23, 19.595], [-9.062, 3.743, 19.56], [-6.51, 8.208, 19.572], [-5.53, 3.19, 19.56], [-4.109, 0.985, 20.446], [-5.077, 5.969, 20.417], [-0.596, 0.438, 20.47], [-1.499, 5.41, 20.453], [-8.605, 6.543, 20.469], [-7.633, 1.526, 20.468]]}}, {"contact_face": "(112)", "contact_strains_percent": [6.4, -1.5], "area_angstrom2": 115.3, "formula": "Al72Nb24Si144", "electron_barrier_eV": 0.74, "hole_barrier_eV": 0.38, "interface_energy_J_per_m2": 1.29, "k_mesh": [4, 4, 1], "largest_force_eV_per_angstrom": 0.081, "relaxation_settled": true, "thickest_mixed_layer_angstrom": 0.0, "contact_atoms": 96, "contact_atoms_over_3.6_angstrom_from_the_semiconductors": 64, "structure_from_the_learned_potential": {"lattice_angstrom": [[11.539, 0.0, 0.0], [-5.77, 9.993, 0.0], [0.622, 3.729, 38.943]], "species": ["Al", "Al", "Al", "Al", "Al", "Al", "Al", "Al", "Al", "Al", "Al", "Al", "Nb", "Nb", "Nb", "Nb", "Nb", "Al", "Al", "Al", "Al", "Al", "Al", "Al", "Al", "Al", "Nb", "Al", "Al", "Nb", "Nb", "Al", "Si", "Si", "Si", "Si", "Si", "Si", "Si", "Si", "Si", "Si", "Si", "Si", "Si", "Si", "Si", "Si", "Si", "Si", "Si", "Si", "Si", "Si", "Si", "Si", "Si", "Si", "Si", "Si", "Si", "Si", "Si", "Si", "Si", "Si", "Si", "Si", "Si", "Si", "Si", "Si", "Si", "Si", "Si", "Si", "Si", "Si", "Si", "Si", "Si", "Si", "Si", "Si", "Si", "Si", "Si", "Si", "Si", "Si", "Si", "Si", "Si", "Si", "Si", "Si", "Si", "Si", "Si", "Si", "Si", "Si", "Si", "Si", "Si", "Si", "Si", "Si", "Si", "Si", "Si", "Si", "Si", "Si", "Si", "Si", "Si", "Si", "Si", "Si", "Si", "Si", "Si", "Si", "Si", "Si", "Si", "Si", "Si", "Si", "Si", "Si", "Si", "Si", "Si", "Si", "Si", "Si", "Si", "Si", "Si", "Si", "Si", "Si", "Si", "Si", "Si", "Si", "Si", "Si", "Si", "Si", "Si", "Si", "Si", "Si", "Si", "Si", "Si", "Si", "Si", "Si", "Si", "Si", "Si", "Si", "Si", "Si", "Si", "Si", "Si", "Si", "Si", "Si", "Si", "Si", "Al", "Nb", "Nb", "Al", "Al", "Nb", "Al", "Al", "Al", "Al", "Al", "Al", "Al", "Al", "Al", "Nb", "Nb", "Nb", "Nb", "Nb", "Al", "Al", "Al", "Al", "Al", "Al", "Al", "Al", "Al", "Al", "Al", "Al", "Al", "Al", "Al", "Al", "Al", "Al", "Al", "Al", "Nb", "Nb", "Nb", "Nb", "Al", "Al", "Al", "Al", "Al", "Al", "Al", "Al", "Al", "Al", "Al", "Al", "Nb", "Nb", "Nb", "Nb", "Al", "Al", "Al", "Al"], "cartesian_positions_angstrom": [[2.078, 0.149, -16.176], [-2.249, 7.619, -16.117], [6.389, 7.605, -16.107], [9.276, 2.632, -16.054], [6.416, 2.634, -16.053], [0.65, 7.636, -16.034], [7.849, 5.1, -16.079], [7.846, 0.104, -16.071], [3.506, 7.625, -16.018], [0.644, 2.641, -16.016], [3.534, 2.647, -16.01], [2.087, 5.1, -16.017], [10.736, 0.132, -16.005], [4.957, 0.138, -16.01], [4.941, 5.106, -15.994], [-0.778, 5.116, -15.977], [-3.714, 8.703, -14.018], [9.224, 1.174, -13.844], [3.437, 1.097, -13.822], [-2.32, 6.228, -13.816], [6.482, 1.209, -13.824], [0.703, 6.169, -13.792], [0.717, 1.089, -13.801], [6.453, 6.215, -13.792], [3.485, 6.156, -13.761], [-0.893, 8.599, -13.748], [7.885, 3.668, -13.802], [5.025, 8.596, -13.727], [-0.832, 3.586, -13.684], [2.081, 8.74, -13.742], [2.088, 3.703, -13.637], [5.029, 3.72, -13.567], [3.875, 2.266, -11.5], [1.944, 5.5, -11.495], [0.053, 2.235, -11.484], [-3.807, 8.852, -11.478], [3.809, 8.882, -11.459], [7.678, 2.33, -11.466], [0.108, 8.849, -11.441], [-1.976, 5.512, -11.421], [5.759, 5.572, -11.412], [7.718, 0.087, -10.682], [-1.877, 9.987, -10.676], [0.0, 6.616, -10.645], [-5.737, 9.972, -10.655], [1.955, 3.315, -10.613], [-1.895, 3.314, -10.597], [3.823, 6.674, -10.593], [5.769, 3.372, -10.556], [7.686, 6.673, -10.545], [-1.886, 10.002, -8.287], [1.931, 10.01, -8.284], [0.01, 6.645, -8.268], [5.764, 10.005, -8.273], [-1.903, 3.322, -8.232], [1.935, 3.324, -8.236], [3.836, 6.659, -8.236], [7.691, 6.661, -8.209], [5.76, 3.34, -8.209], [1.942, 1.093, -7.48], [1.919, 7.786, -7.474], [-1.908, 7.775, -7.474], [5.762, 7.781, -7.465], [5.781, 1.113, -7.46], [0.013, 4.439, -7.458], [9.621, 1.104, -7.46], [7.705, 4.439, -7.456], [3.841, 4.447, -7.448], [7.693, 4.442, -5.104], [5.77, 7.773, -5.104], [9.616, 1.11, -5.104], [0.0, 4.442, -5.104], [-1.923, 7.773, -5.104], [1.923, 1.11, -5.104], [3.846, 4.442, -5.104], [1.923, 7.773, -5.104], [5.77, 1.11, -5.104], [-1.923, 5.552, -4.318], [-3.846, 8.883, -4.318], [0.0, 2.221, -4.318], [1.923, 5.552, -4.318], [0.0, 8.883, -4.318], [3.846, 2.221, -4.318], [5.77, 5.552, -4.318], [3.846, 8.883, -4.318], [7.693, 2.221, -4.318], [-1.923, 5.552, -1.963], [-3.846, 8.883, -1.963], [0.0, 2.221, -1.963], [1.923, 5.552, -1.963], [0.0, 8.883, -1.963], [3.846, 2.221, -1.963], [5.77, 5.552, -1.963], [3.846, 8.883, -1.963], [7.693, 2.221, -1.963], [0.0, 6.662, -1.178], [-1.923, 9.993, -1.178], [1.923, 3.331, -1.178], [3.846, 6.662, -1.178], [1.923, 9.993, -1.178], [5.77, 3.331, -1.178], [-3.846, 6.662, -1.178], [0.0, 0.0, -1.178], [-1.923, 3.331, -1.178], [0.0, 6.662, 1.178], [-1.923, 9.993, 1.178], [1.923, 3.331, 1.178], [3.846, 6.662, 1.178], [1.923, 9.993, 1.178], [5.77, 3.331, 1.178], [-3.846, 6.662, 1.178], [5.77, 9.993, 1.178], [-1.923, 3.331, 1.178], [1.923, 7.773, 1.963], [5.77, 1.11, 1.963], [3.846, 4.442, 1.963], [5.77, 7.773, 1.963], [9.616, 1.11, 1.963], [7.693, 4.442, 1.963], [-1.923, 7.773, 1.963], [1.923, 1.11, 1.963], [0.0, 4.442, 1.963], [1.923, 7.773, 4.318], [5.77, 1.11, 4.318], [3.846, 4.442, 4.318], [5.77, 7.773, 4.318], [9.616, 1.11, 4.318], [7.693, 4.442, 4.318], [-1.923, 7.773, 4.318], [1.923, 1.11, 4.318], [0.0, 4.442, 4.318], [3.846, 8.883, 5.104], [7.693, 2.221, 5.104], [5.77, 5.552, 5.104], [-3.846, 8.883, 5.104], [0.0, 2.221, 5.104], [-1.923, 5.552, 5.104], [0.0, 8.883, 5.104], [3.846, 2.221, 5.104], [1.923, 5.552, 5.104], [3.854, 8.873, 7.447], [-0.012, 8.886, 7.456], [7.677, 2.217, 7.461], [-3.862, 8.885, 7.458], [1.929, 5.542, 7.465], [3.842, 2.226, 7.461], [-1.936, 5.546, 7.475], [5.778, 5.539, 7.476], [-0.018, 2.237, 7.48], [1.935, 9.982, 8.204], [0.002, 6.664, 8.21], [3.856, 6.662, 8.236], [11.526, 0.008, 8.239], [3.823, 0.008, 8.23], [1.929, 3.318, 8.274], [-3.852, 6.68, 8.27], [9.577, 3.319, 8.283], [5.76, 3.317, 8.289], [1.917, 9.944, 10.549], [0.004, 6.651, 10.546], [3.867, 6.644, 10.593], [11.499, 0.016, 10.62], [3.812, 0.025, 10.596], [1.878, 3.353, 10.654], [-3.844, 6.716, 10.648], [9.562, 3.332, 10.669], [5.74, 3.243, 10.69], [1.931, 7.746, 11.417], [-1.866, 7.824, 11.424], [7.584, 4.479, 11.43], [5.782, 0.996, 11.466], [3.872, 4.438, 11.457], [-0.053, 4.468, 11.482], [1.86, 1.096, 11.485], [5.745, 7.82, 11.495], [9.572, 1.06, 11.499], [2.632, 9.593, 13.553], [5.577, 9.621, 13.634], [5.574, 4.585, 13.741], [-3.046, 9.728, 13.678], [2.646, 4.73, 13.724], [-0.231, 9.651, 13.805], [8.564, 4.719, 13.738], [4.167, 7.176, 13.754], [1.208, 7.114, 13.793], [1.179, 2.245, 13.802], [6.954, 7.152, 13.796], [6.941, 2.118, 13.823], [9.996, 2.239, 13.818], [-1.558, 7.098, 13.821], [4.199, 2.158, 13.839], [-0.157, 4.625, 14.019], [-3.101, 8.209, 15.975], [2.719, 8.222, 15.994], [8.472, 3.194, 16.004], [2.696, 3.201, 16.006], [5.575, 8.224, 16.016], [9.902, 0.689, 16.005], [1.25, 0.693, 16.01], [4.159, 5.707, 16.011], [7.015, 5.691, 16.029], [5.587, 3.226, 16.069], [7.015, 0.702, 16.049], [-0.185, 8.221, 16.084], [4.159, 0.704, 16.05], [1.278, 5.724, 16.104], [-1.625, 5.708, 16.113], [-0.181, 3.178, 16.176], [7.028, 4.255, 18.324], [1.269, 4.255, 18.346], [-4.52, 9.243, 18.308], [1.265, 9.256, 18.338], [-3.075, 6.765, 18.3], [2.711, 6.777, 18.301], [2.704, 1.758, 18.298], [8.47, 1.759, 18.317], [5.587, 1.747, 18.356], [-0.186, 1.722, 18.37], [5.582, 6.751, 18.334], [-0.178, 6.755, 18.381], [-1.631, 4.247, 18.362], [4.141, 4.265, 18.309], [-1.629, 9.252, 18.332], [4.147, 9.25, 18.32], [4.148, 2.816, 20.578], [9.914, 2.799, 20.629], [4.139, 7.807, 20.62], [-1.624, 7.805, 20.609], [5.589, 5.3, 20.623], [-0.185, 5.3, 20.645], [11.347, 0.28, 20.641], [5.594, 0.293, 20.642], [2.693, 0.304, 20.565], [8.474, 0.31, 20.608], [2.701, 5.338, 20.573], [8.467, 5.313, 20.586], [7.029, 2.808, 20.614], [1.249, 2.808, 20.594], [7.022, 7.8, 20.602], [1.269, 7.814, 20.633]]}, "structure_relaxed_in_r2scan": {"lattice_angstrom": [[11.539, 0.0, 0.0], [-5.77, 9.993, 0.0], [0.65, 3.873, 38.978]], "species": ["Al", "Al", "Al", "Al", "Al", "Al", "Al", "Al", "Al", "Al", "Al", "Al", "Nb", "Nb", "Nb", "Nb", "Nb", "Al", "Al", "Al", "Al", "Al", "Al", "Al", "Al", "Al", "Nb", "Al", "Al", "Nb", "Nb", "Al", "Si", "Si", "Si", "Si", "Si", "Si", "Si", "Si", "Si", "Si", "Si", "Si", "Si", "Si", "Si", "Si", "Si", "Si", "Si", "Si", "Si", "Si", "Si", "Si", "Si", "Si", "Si", "Si", "Si", "Si", "Si", "Si", "Si", "Si", "Si", "Si", "Si", "Si", "Si", "Si", "Si", "Si", "Si", "Si", "Si", "Si", "Si", "Si", "Si", "Si", "Si", "Si", "Si", "Si", "Si", "Si", "Si", "Si", "Si", "Si", "Si", "Si", "Si", "Si", "Si", "Si", "Si", "Si", "Si", "Si", "Si", "Si", "Si", "Si", "Si", "Si", "Si", "Si", "Si", "Si", "Si", "Si", "Si", "Si", "Si", "Si", "Si", "Si", "Si", "Si", "Si", "Si", "Si", "Si", "Si", "Si", "Si", "Si", "Si", "Si", "Si", "Si", "Si", "Si", "Si", "Si", "Si", "Si", "Si", "Si", "Si", "Si", "Si", "Si", "Si", "Si", "Si", "Si", "Si", "Si", "Si", "Si", "Si", "Si", "Si", "Si", "Si", "Si", "Si", "Si", "Si", "Si", "Si", "Si", "Si", "Si", "Si", "Si", "Si", "Si", "Si", "Si", "Si", "Si", "Al", "Nb", "Nb", "Al", "Al", "Nb", "Al", "Al", "Al", "Al", "Al", "Al", "Al", "Al", "Al", "Nb", "Nb", "Nb", "Nb", "Nb", "Al", "Al", "Al", "Al", "Al", "Al", "Al", "Al", "Al", "Al", "Al", "Al", "Al", "Al", "Al", "Al", "Al", "Al", "Al", "Al", "Nb", "Nb", "Nb", "Nb", "Al", "Al", "Al", "Al", "Al", "Al", "Al", "Al", "Al", "Al", "Al", "Al", "Nb", "Nb", "Nb", "Nb", "Al", "Al", "Al", "Al"], "cartesian_positions_angstrom": [[2.055, 0.05, -16.181], [-2.244, 7.534, -16.119], [6.361, 7.53, -16.115], [9.253, 2.547, -16.086], [6.387, 2.549, -16.085], [0.623, 7.545, -16.056], [7.829, 5.065, -16.083], [7.825, 0.004, -16.097], [3.499, 7.535, -16.047], [0.618, 2.562, -16.017], [3.518, 2.562, -16.016], [2.068, 5.002, -16.016], [10.711, 0.057, -16.029], [4.939, 0.055, -16.036], [4.943, 5.027, -16.023], [-0.817, 5.033, -16.01], [-3.72, 8.621, -14.04], [9.181, 1.087, -13.874], [3.396, 1.002, -13.82], [-2.324, 6.127, -13.818], [6.465, 1.109, -13.876], [0.67, 6.081, -13.805], [0.72, 0.985, -13.811], [6.429, 6.114, -13.8], [3.485, 6.077, -13.768], [-0.88, 8.523, -13.747], [7.842, 3.568, -13.863], [4.995, 8.519, -13.733], [-0.887, 3.513, -13.704], [2.075, 8.662, -13.798], [2.054, 3.604, -13.613], [5.026, 3.638, -13.604], [3.869, 2.294, -11.532], [1.949, 5.569, -11.519], [0.082, 2.293, -11.525], [-3.818, 8.873, -11.494], [3.772, 8.93, -11.476], [7.702, 2.338, -11.479], [0.132, 8.9, -11.448], [-1.952, 5.558, -11.39], [5.752, 5.604, -11.399], [7.716, 0.126, -10.594], [-1.895, 9.99, -10.689], [0.018, 6.676, -10.62], [-5.734, 9.993, -10.688], [1.973, 3.385, -10.62], [-1.885, 3.35, -10.592], [3.826, 6.728, -10.588], [5.782, 3.392, -10.575], [7.687, 6.697, -10.548], [-1.888, 10.033, -8.295], [1.933, 10.051, -8.231], [0.013, 6.676, -8.255], [5.759, 10.032, -8.296], [-1.893, 3.346, -8.229], [1.939, 3.345, -8.235], [3.833, 6.689, -8.234], [7.693, 6.678, -8.217], [5.757, 3.359, -8.218], [1.934, 1.11, -7.486], [1.918, 7.813, -7.464], [-1.914, 7.802, -7.479], [5.766, 7.804, -7.472], [5.772, 1.141, -7.448], [0.016, 4.465, -7.456], [9.633, 1.135, -7.447], [7.704, 4.456, -7.46], [3.845, 4.473, -7.449], [7.693, 4.442, -5.104], [5.77, 7.773, -5.104], [9.616, 1.11, -5.104], [0.0, 4.442, -5.104], [-1.923, 7.773, -5.104], [1.923, 1.11, -5.104], [3.846, 4.442, -5.104], [1.923, 7.773, -5.104], [5.77, 1.11, -5.104], [-1.923, 5.552, -4.318], [-3.846, 8.883, -4.318], [0.0, 2.221, -4.318], [1.923, 5.552, -4.318], [0.0, 8.883, -4.318], [3.846, 2.221, -4.318], [5.77, 5.552, -4.318], [3.846, 8.883, -4.318], [7.693, 2.221, -4.318], [-1.923, 5.552, -1.963], [-3.846, 8.883, -1.963], [0.0, 2.221, -1.963], [1.923, 5.552, -1.963], [0.0, 8.883, -1.963], [3.846, 2.221, -1.963], [5.77, 5.552, -1.963], [3.846, 8.883, -1.963], [7.693, 2.221, -1.963], [0.0, 6.662, -1.178], [-1.923, 9.993, -1.178], [1.923, 3.331, -1.178], [3.846, 6.662, -1.178], [1.923, 9.993, -1.178], [5.77, 3.331, -1.178], [-3.846, 6.662, -1.178], [0.0, 0.0, -1.178], [-1.923, 3.331, -1.178], [0.0, 6.662, 1.178], [-1.923, 9.993, 1.178], [1.923, 3.331, 1.178], [3.846, 6.662, 1.178], [1.923, 9.993, 1.178], [5.77, 3.331, 1.178], [-3.846, 6.662, 1.178], [5.77, 9.993, 1.178], [-1.923, 3.331, 1.178], [1.923, 7.773, 1.963], [5.77, 1.11, 1.963], [3.846, 4.442, 1.963], [5.77, 7.773, 1.963], [9.616, 1.11, 1.963], [7.693, 4.442, 1.963], [-1.923, 7.773, 1.963], [1.923, 1.11, 1.963], [0.0, 4.442, 1.963], [1.923, 7.773, 4.318], [5.77, 1.11, 4.318], [3.846, 4.442, 4.318], [5.77, 7.773, 4.318], [9.616, 1.11, 4.318], [7.693, 4.442, 4.318], [-1.923, 7.773, 4.318], [1.923, 1.11, 4.318], [0.0, 4.442, 4.318], [3.846, 8.883, 5.104], [7.693, 2.221, 5.104], [5.77, 5.552, 5.104], [-3.846, 8.883, 5.104], [0.0, 2.221, 5.104], [-1.923, 5.552, 5.104], [0.0, 8.883, 5.104], [3.846, 2.221, 5.104], [1.923, 5.552, 5.104], [3.847, 8.848, 7.448], [-0.013, 8.866, 7.46], [7.688, 2.187, 7.448], [-3.865, 8.858, 7.456], [1.926, 5.518, 7.47], [3.829, 2.194, 7.447], [-1.933, 5.52, 7.478], [5.776, 5.508, 7.465], [-0.014, 2.218, 7.484], [1.934, 9.96, 8.216], [-0.0, 6.644, 8.216], [3.86, 6.631, 8.23], [11.521, -0.016, 8.234], [3.814, -0.017, 8.229], [1.931, 3.289, 8.293], [-3.857, 6.648, 8.257], [9.578, 3.288, 8.292], [5.758, 3.27, 8.233], [1.905, 9.918, 10.57], [0.006, 6.62, 10.546], [3.866, 6.585, 10.581], [11.479, -0.062, 10.617], [3.804, -0.019, 10.593], [1.88, 3.324, 10.683], [-3.862, 6.65, 10.624], [9.581, 3.326, 10.684], [5.741, 3.199, 10.598], [1.944, 7.706, 11.4], [-1.886, 7.768, 11.391], [7.558, 4.422, 11.439], [5.761, 0.983, 11.48], [3.911, 4.384, 11.474], [-0.036, 4.444, 11.489], [1.832, 1.031, 11.522], [5.738, 7.748, 11.513], [9.581, 1.026, 11.53], [2.631, 9.635, 13.588], [5.604, 9.689, 13.613], [5.578, 4.626, 13.795], [-3.0, 9.791, 13.712], [2.665, 4.772, 13.73], [-0.19, 9.715, 13.854], [8.538, 4.766, 13.746], [4.171, 7.214, 13.76], [1.231, 7.175, 13.794], [1.169, 2.314, 13.809], [6.979, 7.207, 13.803], [6.96, 2.183, 13.87], [10.032, 2.295, 13.82], [-1.555, 7.159, 13.817], [4.246, 2.21, 13.87], [-0.159, 4.671, 14.036], [-3.068, 8.251, 16.005], [2.711, 8.258, 16.021], [8.487, 3.236, 16.032], [2.716, 3.234, 16.026], [5.586, 8.285, 16.013], [9.907, 0.731, 16.011], [1.266, 0.731, 16.013], [4.158, 5.752, 16.041], [7.032, 5.739, 16.051], [5.601, 3.288, 16.092], [7.04, 0.742, 16.078], [-0.173, 8.221, 16.077], [4.175, 0.743, 16.081], [1.295, 5.755, 16.111], [-1.636, 5.752, 16.116], [-0.168, 3.244, 16.178], [7.037, 4.308, 18.347], [1.276, 4.303, 18.365], [-4.513, 9.297, 18.322], [1.265, 9.298, 18.36], [-3.068, 6.806, 18.318], [2.717, 6.809, 18.325], [2.716, 1.797, 18.31], [8.48, 1.796, 18.328], [5.601, 1.8, 18.368], [-0.174, 1.777, 18.362], [5.589, 6.803, 18.348], [-0.171, 6.8, 18.388], [-1.62, 4.296, 18.374], [4.15, 4.311, 18.338], [-1.61, 9.298, 18.351], [4.162, 9.297, 18.334], [4.155, 2.862, 20.6], [9.924, 2.847, 20.635], [4.142, 7.854, 20.64], [-1.626, 7.853, 20.622], [5.595, 5.359, 20.643], [-0.18, 5.358, 20.661], [11.358, 0.346, 20.647], [5.603, 0.349, 20.652], [2.708, 0.36, 20.587], [8.486, 0.357, 20.626], [2.71, 5.383, 20.611], [8.474, 5.359, 20.604], [7.037, 2.849, 20.626], [1.261, 2.855, 20.609], [7.04, 7.853, 20.612], [1.279, 7.854, 20.651]]}}, {"contact_face": "(101)", "contact_strains_percent": [1.9, -7.0], "area_angstrom2": 102.5, "formula": "Al68Nb24Si129", "electron_barrier_eV": 0.42, "hole_barrier_eV": 0.7, "interface_energy_J_per_m2": 1.26, "k_mesh": [4, 4, 1], "largest_force_eV_per_angstrom": 0.045, "relaxation_settled": true, "thickest_mixed_layer_angstrom": 0.0, "contact_atoms": 92, "contact_atoms_over_3.6_angstrom_from_the_semiconductors": 55, "structure_from_the_learned_potential": {"lattice_angstrom": [[-1.923, 9.993, 0.0], [-9.616, -3.331, 0.0], [3.362, -2.236, 39.212]], "species": ["Al", "Al", "Al", "Al", "Al", "Al", "Nb", "Nb", "Nb", "Nb", "Nb", "Nb", "Al", "Al", "Al", "Al", "Al", "Al", "Al", "Al", "Si", "Si", "Si", "Si", "Si", "Si", "Si", "Si", "Si", "Si", "Si", "Si", "Si", "Si", "Si", "Si", "Si", "Si", "Si", "Si", "Si", "Si", "Si", "Si", "Si", "Si", "Si", "Si", "Si", "Si", "Si", "Si", "Si", "Si", "Si", "Si", "Si", "Si", "Si", "Si", "Si", "Si", "Si", "Si", "Si", "Si", "Si", "Si", "Si", "Si", "Si", "Si", "Si", "Si", "Si", "Si", "Si", "Si", "Si", "Si", "Si", "Si", "Si", "Si", "Si", "Si", "Si", "Si", "Si", "Si", "Si", "Si", "Si", "Si", "Si", "Si", "Si", "Si", "Si", "Si", "Si", "Si", "Si", "Si", "Si", "Si", "Si", "Si", "Si", "Si", "Si", "Si", "Si", "Si", "Si", "Si", "Si", "Si", "Si", "Si", "Si", "Si", "Si", "Si", "Si", "Si", "Si", "Si", "Si", "Si", "Si", "Si", "Si", "Si", "Si", "Si", "Si", "Si", "Si", "Si", "Si", "Si", "Si", "Si", "Si", "Si", "Si", "Si", "Si", "Al", "Al", "Al", "Al", "Al", "Al", "Nb", "Nb", "Nb", "Nb", "Nb", "Nb", "Al", "Al", "Al", "Al", "Al", "Al", "Al", "Al", "Al", "Al", "Al", "Al", "Al", "Al", "Al", "Al", "Al", "Al", "Nb", "Nb", "Nb", "Nb", "Nb", "Nb", "Al", "Al", "Al", "Al", "Al", "Al", "Al", "Al", "Al", "Al", "Al", "Al", "Al", "Al", "Al", "Al", "Al", "Al", "Nb", "Nb", "Nb", "Nb", "Nb", "Nb", "Al", "Al", "Al", "Al", "Al", "Al", "Al", "Al", "Al", "Al", "Al", "Al"], "cartesian_positions_angstrom": [[-4.774, 7.245, -16.82], [-10.904, 3.4, -16.801], [-3.785, 2.2, -16.714], [-7.269, 2.789, -16.729], [-8.334, 7.781, -16.705], [-9.964, -1.634, -16.708], [-8.784, 5.054, -15.974], [-2.707, 8.919, -15.919], [-5.195, 4.446, -15.834], [-4.273, -0.608, -15.734], [-7.813, 0.014, -15.627], [-1.747, 3.865, -15.586], [-9.25, 2.423, -15.028], [-6.595, 6.743, -14.952], [-3.214, 6.33, -14.936], [-8.419, -2.696, -14.905], [-2.179, 1.128, -14.863], [-5.543, 1.657, -14.824], [-7.192, 3.986, -14.064], [-10.688, 4.539, -14.036], [-4.362, 8.658, -13.952], [-6.086, -1.208, -13.912], [-3.68, 3.415, -13.848], [-9.628, -0.269, -13.787], [-8.629, 6.117, -13.552], [-5.022, 5.462, -13.433], [-7.601, 1.568, -13.422], [-1.51, 5.327, -13.425], [-3.837, 2.363, -11.6], [-3.95, 8.857, -11.58], [-5.841, -1.068, -11.516], [-9.65, -1.033, -11.507], [-9.613, 5.547, -11.456], [-5.756, 5.538, -11.253], [-7.67, 2.113, -11.187], [-1.894, 5.532, -11.18], [-0.07, 0.013, -10.809], [-3.89, 0.079, -10.794], [-7.702, 6.722, -10.626], [-5.737, 3.301, -10.562], [-3.843, 6.712, -10.551], [-9.571, 3.346, -10.552], [-1.937, 3.296, -10.543], [-7.726, -0.099, -10.496], [-1.939, 9.996, -8.369], [-3.857, 0.035, -8.364], [-7.679, 6.68, -8.257], [-5.744, 3.317, -8.214], [-3.832, 6.693, -8.211], [-9.584, 3.355, -8.207], [-1.923, 3.304, -8.206], [-7.698, -0.046, -8.174], [-5.766, 7.818, -7.48], [-1.928, 1.081, -7.478], [-1.906, 7.803, -7.466], [-7.711, -2.266, -7.461], [-5.762, 1.092, -7.458], [-7.659, 4.46, -7.452], [-9.615, 1.111, -7.453], [-3.832, 4.454, -7.451], [-7.693, -2.221, -5.104], [-9.616, 1.11, -5.104], [-5.77, 7.773, -5.104], [-5.77, 1.11, -5.104], [-7.693, 4.442, -5.104], [-1.923, 7.773, -5.104], [-1.923, 1.11, -5.104], [-3.846, 4.442, -5.104], [-5.77, -1.11, -4.318], [-7.693, 2.221, -4.318], [-3.846, 8.883, -4.318], [-3.846, 2.221, -4.318], [-5.77, 5.552, -4.318], [-9.616, 5.552, -4.318], [-9.616, -1.11, -4.318], [-1.923, 5.552, -4.318], [-5.77, -1.11, -1.963], [-7.693, 2.221, -1.963], [-3.846, 8.883, -1.963], [-3.846, 2.221, -1.963], [-5.77, 5.552, -1.963], [-9.616, 5.552, -1.963], [-9.616, -1.11, -1.963], [-1.923, 5.552, -1.963], [-3.846, 0.0, -1.178], [-5.77, 3.331, -1.178], [-1.923, 9.993, -1.178], [-1.923, 3.331, -1.178], [-3.846, 6.662, -1.178], [-7.693, 6.662, -1.178], [-7.693, 0.0, -1.178], [-9.616, 3.331, -1.178], [-3.846, 0.0, 1.178], [-5.77, 3.331, 1.178], [-1.923, 9.993, 1.178], [-1.923, 3.331, 1.178], [-3.846, 6.662, 1.178], [-7.693, 6.662, 1.178], [-7.693, 0.0, 1.178], [-9.616, 3.331, 1.178], [-1.923, 1.11, 1.963], [-3.846, 4.442, 1.963], [-7.693, -2.221, 1.963], [-9.616, 1.11, 1.963], [-1.923, 7.773, 1.963], [-5.77, 7.773, 1.963], [-5.77, 1.11, 1.963], [-7.693, 4.442, 1.963], [-1.923, 1.11, 4.318], [-3.846, 4.442, 4.318], [-7.693, -2.221, 4.318], [-9.616, 1.11, 4.318], [-1.923, 7.773, 4.318], [-5.77, 7.773, 4.318], [-5.77, 1.11, 4.318], [-7.693, 4.442, 4.318], [-9.616, -1.11, 5.104], [-1.923, 5.552, 5.104], [-5.77, -1.11, 5.104], [-7.693, 2.221, 5.104], [-9.616, 5.552, 5.104], [-3.846, 8.883, 5.104], [-3.846, 2.221, 5.104], [-5.77, 5.552, 5.104], [-9.594, -1.031, 7.41], [-9.652, 5.517, 7.416], [-5.78, -1.07, 7.423], [-5.746, 5.502, 7.426], [-3.892, 8.901, 7.441], [-7.63, 2.226, 7.552], [-3.816, 2.148, 7.554], [-1.842, 5.541, 7.578], [-7.724, 6.672, 8.0], [-0.026, 0.078, 8.047], [-3.836, 6.671, 8.152], [-1.894, 3.278, 8.35], [-5.677, 3.33, 8.368], [-7.681, -0.033, 8.358], [-9.5, 3.384, 8.41], [-3.88, -0.132, 8.449], [-8.226, 6.997, 10.184], [-0.403, 0.526, 10.254], [-4.724, 6.583, 10.272], [-4.215, -1.421, 10.62], [-1.852, 2.836, 10.692], [-7.757, -0.577, 10.708], [-8.989, 3.905, 10.732], [-5.37, 3.544, 10.743], [-2.704, 8.232, 11.054], [-2.448, 0.382, 11.621], [-6.705, 5.735, 11.648], [-5.727, 1.013, 11.63], [-9.31, 1.499, 11.659], [-10.112, 6.337, 11.681], [-3.104, 5.308, 11.692], [-6.146, -1.76, 12.403], [-9.663, -1.245, 12.431], [-3.645, 2.662, 12.543], [-7.191, 3.202, 12.572], [-4.636, 7.65, 12.646], [-10.708, 3.744, 12.664], [-7.607, 0.458, 13.441], [-1.511, 4.29, 13.486], [-2.517, 9.343, 13.502], [-5.065, 4.866, 13.515], [-4.155, -0.094, 13.509], [-8.573, 5.372, 13.563], [-8.048, -2.338, 14.322], [-1.985, 1.571, 14.336], [-6.557, 7.108, 14.382], [-5.548, 2.125, 14.38], [-9.05, 2.643, 14.408], [-2.988, 6.522, 14.411], [-9.493, -0.106, 15.279], [-10.513, 4.903, 15.291], [-3.433, 3.788, 15.279], [-4.414, 8.804, 15.282], [-6.954, 4.335, 15.314], [-6.022, -0.638, 15.306], [-0.374, 0.484, 16.164], [-1.344, 5.455, 16.182], [-3.906, 1.033, 16.164], [-4.88, 6.029, 16.179], [-7.428, 1.571, 16.204], [-8.401, 6.562, 16.213], [-7.896, -1.195, 17.092], [-8.872, 3.804, 17.088], [-1.804, 2.699, 17.065], [-2.788, 7.695, 17.083], [-5.322, 3.247, 17.09], [-6.3, 8.25, 17.086], [-9.336, 1.051, 17.988], [-10.31, 6.04, 17.978], [-3.247, 4.929, 17.985], [-2.285, -0.064, 17.982], [-6.761, 5.48, 17.992], [-5.78, 0.491, 17.998], [-9.802, -1.709, 18.874], [-10.786, 3.287, 18.878], [-3.694, 2.168, 18.886], [-4.683, 7.17, 18.894], [-7.225, 2.731, 18.878], [-8.192, 7.728, 18.894], [-2.582, 8.841, 19.785], [-1.606, 3.837, 19.784], [-4.174, -0.617, 19.815], [-5.14, 4.399, 19.79], [-7.697, -0.038, 19.761], [-8.68, 4.971, 19.78], [-8.174, -2.804, 20.661], [-9.138, 2.203, 20.635], [-2.048, 1.064, 20.682], [-3.077, 6.077, 20.685], [-5.589, 1.615, 20.675], [-6.581, 6.644, 20.7], [-9.539, -0.589, 21.615], [-10.606, 4.416, 21.575], [-3.479, 3.315, 21.565], [-4.475, 8.285, 21.659], [-7.056, 3.919, 21.551], [-6.105, -1.138, 21.666]]}, "structure_relaxed_in_r2scan": {"lattice_angstrom": [[-1.923, 9.993, 0.0], [-9.616, -3.331, 0.0], [3.383, -2.188, 39.207]], "species": ["Al", "Al", "Al", "Al", "Al", "Al", "Nb", "Nb", "Nb", "Nb", "Nb", "Nb", "Al", "Al", "Al", "Al", "Al", "Al", "Al", "Al", "Si", "Si", "Si", "Si", "Si", "Si", "Si", "Si", "Si", "Si", "Si", "Si", "Si", "Si", "Si", "Si", "Si", "Si", "Si", "Si", "Si", "Si", "Si", "Si", "Si", "Si", "Si", "Si", "Si", "Si", "Si", "Si", "Si", "Si", "Si", "Si", "Si", "Si", "Si", "Si", "Si", "Si", "Si", "Si", "Si", "Si", "Si", "Si", "Si", "Si", "Si", "Si", "Si", "Si", "Si", "Si", "Si", "Si", "Si", "Si", "Si", "Si", "Si", "Si", "Si", "Si", "Si", "Si", "Si", "Si", "Si", "Si", "Si", "Si", "Si", "Si", "Si", "Si", "Si", "Si", "Si", "Si", "Si", "Si", "Si", "Si", "Si", "Si", "Si", "Si", "Si", "Si", "Si", "Si", "Si", "Si", "Si", "Si", "Si", "Si", "Si", "Si", "Si", "Si", "Si", "Si", "Si", "Si", "Si", "Si", "Si", "Si", "Si", "Si", "Si", "Si", "Si", "Si", "Si", "Si", "Si", "Si", "Si", "Si", "Si", "Si", "Si", "Si", "Si", "Al", "Al", "Al", "Al", "Al", "Al", "Nb", "Nb", "Nb", "Nb", "Nb", "Nb", "Al", "Al", "Al", "Al", "Al", "Al", "Al", "Al", "Al", "Al", "Al", "Al", "Al", "Al", "Al", "Al", "Al", "Al", "Nb", "Nb", "Nb", "Nb", "Nb", "Nb", "Al", "Al", "Al", "Al", "Al", "Al", "Al", "Al", "Al", "Al", "Al", "Al", "Al", "Al", "Al", "Al", "Al", "Al", "Nb", "Nb", "Nb", "Nb", "Nb", "Nb", "Al", "Al", "Al", "Al", "Al", "Al", "Al", "Al", "Al", "Al", "Al", "Al"], "cartesian_positions_angstrom": [[-4.808, 7.207, -16.824], [-10.905, 3.386, -16.818], [-3.82, 2.147, -16.726], [-7.285, 2.764, -16.737], [-8.37, 7.725, -16.728], [-9.984, -1.695, -16.716], [-8.819, 5.001, -16.012], [-2.756, 8.887, -15.913], [-5.202, 4.395, -15.843], [-4.317, -0.662, -15.733], [-7.827, -0.035, -15.641], [-1.764, 3.838, -15.644], [-9.264, 2.382, -15.024], [-6.64, 6.659, -15.007], [-3.203, 6.262, -15.001], [-8.439, -2.774, -14.939], [-2.222, 1.067, -14.878], [-5.546, 1.63, -14.802], [-7.227, 3.968, -14.101], [-10.709, 4.526, -14.073], [-4.427, 8.46, -13.93], [-6.127, -1.323, -13.878], [-3.705, 3.45, -13.861], [-9.644, -0.231, -13.789], [-8.646, 6.087, -13.564], [-4.985, 5.551, -13.444], [-7.61, 1.558, -13.427], [-1.545, 5.298, -13.433], [-3.854, 2.388, -11.605], [-3.966, 8.844, -11.588], [-5.846, -1.062, -11.501], [-9.661, -1.017, -11.493], [-9.591, 5.57, -11.443], [-5.775, 5.558, -11.268], [-7.689, 2.101, -11.189], [-1.905, 5.54, -11.175], [-0.078, 0.009, -10.822], [-3.893, 0.094, -10.8], [-7.699, 6.74, -10.587], [-5.764, 3.311, -10.582], [-3.858, 6.711, -10.539], [-9.577, 3.352, -10.562], [-1.953, 3.307, -10.532], [-7.732, -0.094, -10.475], [-1.948, 9.999, -8.376], [-3.857, 0.042, -8.369], [-7.678, 6.687, -8.233], [-5.757, 3.319, -8.228], [-3.836, 6.689, -8.204], [-9.594, 3.358, -8.216], [-1.928, 3.305, -8.196], [-7.7, -0.051, -8.16], [-5.765, 7.825, -7.476], [-1.93, 1.082, -7.476], [-1.912, 7.806, -7.468], [-7.72, -2.268, -7.453], [-5.763, 1.096, -7.462], [-7.667, 4.459, -7.454], [-9.617, 1.115, -7.455], [-3.844, 4.448, -7.451], [-7.693, -2.221, -5.104], [-9.616, 1.11, -5.104], [-5.77, 7.773, -5.104], [-5.77, 1.11, -5.104], [-7.693, 4.442, -5.104], [-1.923, 7.773, -5.104], [-1.923, 1.11, -5.104], [-3.846, 4.442, -5.104], [-5.77, -1.11, -4.318], [-7.693, 2.221, -4.318], [-3.846, 8.883, -4.318], [-3.846, 2.221, -4.318], [-5.77, 5.552, -4.318], [-9.616, 5.552, -4.318], [-9.616, -1.11, -4.318], [-1.923, 5.552, -4.318], [-5.77, -1.11, -1.963], [-7.693, 2.221, -1.963], [-3.846, 8.883, -1.963], [-3.846, 2.221, -1.963], [-5.77, 5.552, -1.963], [-9.616, 5.552, -1.963], [-9.616, -1.11, -1.963], [-1.923, 5.552, -1.963], [-3.846, 0.0, -1.178], [-5.77, 3.331, -1.178], [-1.923, 9.993, -1.178], [-1.923, 3.331, -1.178], [-3.846, 6.662, -1.178], [-7.693, 6.662, -1.178], [-7.693, 0.0, -1.178], [-9.616, 3.331, -1.178], [-3.846, 0.0, 1.178], [-5.77, 3.331, 1.178], [-1.923, 9.993, 1.178], [-1.923, 3.331, 1.178], [-3.846, 6.662, 1.178], [-7.693, 6.662, 1.178], [-7.693, 0.0, 1.178], [-9.616, 3.331, 1.178], [-1.923, 1.11, 1.963], [-3.846, 4.442, 1.963], [-7.693, -2.221, 1.963], [-9.616, 1.11, 1.963], [-1.923, 7.773, 1.963], [-5.77, 7.773, 1.963], [-5.77, 1.11, 1.963], [-7.693, 4.442, 1.963], [-1.923, 1.11, 4.318], [-3.846, 4.442, 4.318], [-7.693, -2.221, 4.318], [-9.616, 1.11, 4.318], [-1.923, 7.773, 4.318], [-5.77, 7.773, 4.318], [-5.77, 1.11, 4.318], [-7.693, 4.442, 4.318], [-9.616, -1.11, 5.104], [-1.923, 5.552, 5.104], [-5.77, -1.11, 5.104], [-7.693, 2.221, 5.104], [-9.616, 5.552, 5.104], [-3.846, 8.883, 5.104], [-3.846, 2.221, 5.104], [-5.77, 5.552, 5.104], [-9.582, -1.034, 7.407], [-9.636, 5.523, 7.408], [-5.78, -1.078, 7.44], [-5.735, 5.504, 7.419], [-3.874, 8.899, 7.443], [-7.633, 2.23, 7.535], [-3.811, 2.134, 7.54], [-1.814, 5.544, 7.581], [-7.708, 6.667, 8.018], [-0.008, 0.079, 8.057], [-3.805, 6.668, 8.138], [-1.888, 3.27, 8.327], [-5.673, 3.325, 8.338], [-7.682, -0.01, 8.364], [-9.486, 3.402, 8.415], [-3.871, -0.144, 8.452], [-8.24, 6.65, 10.238], [-0.46, 0.574, 10.263], [-4.732, 6.621, 10.246], [-4.242, -1.425, 10.612], [-1.871, 2.683, 10.638], [-7.767, -0.284, 10.783], [-8.92, 4.145, 10.678], [-5.347, 3.566, 10.693], [-2.709, 8.178, 10.926], [-2.479, 0.329, 11.616], [-6.6, 5.727, 11.698], [-5.633, 0.969, 11.614], [-9.38, 1.558, 11.637], [-10.204, 6.395, 11.708], [-3.099, 5.339, 11.68], [-6.179, -1.796, 12.363], [-9.666, -1.216, 12.466], [-3.646, 2.638, 12.522], [-7.183, 3.145, 12.518], [-4.631, 7.64, 12.632], [-10.706, 3.74, 12.615], [-7.62, 0.451, 13.437], [-1.526, 4.284, 13.479], [-2.554, 9.301, 13.47], [-5.034, 4.83, 13.532], [-4.157, -0.138, 13.524], [-8.58, 5.34, 13.498], [-8.081, -2.375, 14.299], [-1.992, 1.544, 14.327], [-6.552, 7.088, 14.35], [-5.551, 2.104, 14.373], [-9.049, 2.642, 14.393], [-2.974, 6.528, 14.404], [-9.498, -0.098, 15.277], [-10.508, 4.909, 15.277], [-3.422, 3.786, 15.302], [-4.409, 8.791, 15.29], [-6.962, 4.339, 15.304], [-6.032, -0.639, 15.302], [-0.378, 0.473, 16.157], [-1.341, 5.445, 16.179], [-3.912, 1.017, 16.159], [-4.886, 6.017, 16.167], [-7.428, 1.564, 16.195], [-8.407, 6.563, 16.167], [-7.904, -1.214, 17.069], [-8.878, 3.785, 17.063], [-1.797, 2.677, 17.052], [-2.786, 7.668, 17.06], [-5.338, 3.231, 17.07], [-6.316, 8.229, 17.059], [-9.327, 1.038, 17.977], [-10.309, 6.037, 17.958], [-3.249, 4.919, 17.966], [-2.286, -0.076, 17.961], [-6.78, 5.482, 17.969], [-5.796, 0.484, 17.991], [-9.8, -1.712, 18.873], [-10.784, 3.286, 18.868], [-3.695, 2.174, 18.871], [-4.688, 7.167, 18.876], [-7.23, 2.737, 18.874], [-8.201, 7.726, 18.889], [-2.594, 8.831, 19.763], [-1.606, 3.83, 19.758], [-4.174, -0.626, 19.785], [-5.146, 4.396, 19.754], [-7.698, -0.058, 19.78], [-8.691, 4.965, 19.759], [-8.19, -2.828, 20.644], [-9.152, 2.186, 20.614], [-2.063, 1.043, 20.649], [-3.087, 6.05, 20.65], [-5.584, 1.606, 20.653], [-6.588, 6.614, 20.665], [-9.563, -0.564, 21.592], [-10.618, 4.407, 21.546], [-3.492, 3.298, 21.532], [-4.485, 8.287, 21.634], [-7.067, 3.904, 21.523], [-6.068, -1.128, 21.65]]}}, {"contact_face": "(112)", "contact_strains_percent": [6.4, -1.5], "area_angstrom2": 115.3, "formula": "Al72Nb24Si144", "electron_barrier_eV": 0.72, "hole_barrier_eV": 0.39, "interface_energy_J_per_m2": 1.32, "k_mesh": [4, 4, 1], "largest_force_eV_per_angstrom": 0.075, "relaxation_settled": true, "thickest_mixed_layer_angstrom": 0.0, "contact_atoms": 96, "contact_atoms_over_3.6_angstrom_from_the_semiconductors": 64, "structure_from_the_learned_potential": {"lattice_angstrom": [[11.539, 0.0, 0.0], [-5.77, 9.993, 0.0], [-2.685, 2.461, 38.923]], "species": ["Al", "Al", "Al", "Al", "Al", "Al", "Al", "Al", "Al", "Al", "Nb", "Al", "Al", "Nb", "Nb", "Nb", "Al", "Nb", "Al", "Al", "Al", "Al", "Al", "Al", "Al", "Nb", "Al", "Al", "Nb", "Nb", "Al", "Al", "Si", "Si", "Si", "Si", "Si", "Si", "Si", "Si", "Si", "Si", "Si", "Si", "Si", "Si", "Si", "Si", "Si", "Si", "Si", "Si", "Si", "Si", "Si", "Si", "Si", "Si", "Si", "Si", "Si", "Si", "Si", "Si", "Si", "Si", "Si", "Si", "Si", "Si", "Si", "Si", "Si", "Si", "Si", "Si", "Si", "Si", "Si", "Si", "Si", "Si", "Si", "Si", "Si", "Si", "Si", "Si", "Si", "Si", "Si", "Si", "Si", "Si", "Si", "Si", "Si", "Si", "Si", "Si", "Si", "Si", "Si", "Si", "Si", "Si", "Si", "Si", "Si", "Si", "Si", "Si", "Si", "Si", "Si", "Si", "Si", "Si", "Si", "Si", "Si", "Si", "Si", "Si", "Si", "Si", "Si", "Si", "Si", "Si", "Si", "Si", "Si", "Si", "Si", "Si", "Si", "Si", "Si", "Si", "Si", "Si", "Si", "Si", "Si", "Si", "Si", "Si", "Si", "Si", "Si", "Si", "Si", "Si", "Si", "Si", "Si", "Si", "Si", "Si", "Si", "Si", "Si", "Si", "Si", "Si", "Si", "Si", "Si", "Si", "Si", "Si", "Si", "Si", "Si", "Si", "Nb", "Al", "Al", "Nb", "Nb", "Al", "Al", "Al", "Al", "Al", "Al", "Al", "Al", "Al", "Al", "Nb", "Nb", "Nb", "Nb", "Nb", "Al", "Al", "Al", "Al", "Al", "Al", "Al", "Al", "Al", "Al", "Al", "Al", "Al", "Al", "Al", "Al", "Al", "Al", "Al", "Al", "Nb", "Nb", "Nb", "Nb", "Al", "Al", "Al", "Al", "Al", "Al", "Al", "Al", "Al", "Al", "Al", "Al", "Nb", "Nb", "Nb", "Nb", "Al", "Al", "Al", "Al"], "cartesian_positions_angstrom": [[0.036, 6.528, -16.097], [1.48, 9.032, -16.124], [1.498, 4.015, -16.04], [-1.422, 9.031, -16.062], [-2.875, 6.505, -16.047], [4.386, 9.014, -16.018], [5.834, 6.513, -16.011], [0.027, 1.494, -16.047], [4.373, 3.998, -16.043], [2.926, 1.53, -16.022], [-4.29, 9.015, -16.035], [7.249, 4.028, -15.965], [8.713, 1.508, -15.973], [2.945, 6.512, -15.971], [-1.406, 4.005, -15.946], [5.816, 1.534, -15.954], [-1.223, 5.891, -13.844], [0.211, 8.35, -13.931], [0.266, 3.207, -13.822], [1.55, 5.802, -13.792], [3.007, 8.348, -13.828], [4.609, 5.706, -13.793], [1.666, 0.77, -13.787], [-2.642, 8.31, -13.769], [7.432, 0.718, -13.721], [3.145, 3.284, -13.764], [6.075, 8.294, -13.645], [5.96, 3.329, -13.684], [10.411, 0.751, -13.726], [7.486, 5.814, -13.693], [8.796, 3.263, -13.602], [4.494, 0.735, -13.66], [-2.022, 5.468, -11.477], [3.846, 8.967, -11.487], [-0.134, 2.215, -11.475], [5.846, 5.541, -11.473], [1.994, 5.468, -11.402], [-3.728, 8.95, -11.436], [0.04, 8.928, -11.442], [7.617, 2.175, -11.428], [3.937, 2.227, -11.435], [-0.011, 6.621, -10.759], [-5.726, 9.991, -10.697], [1.906, 3.236, -10.703], [3.896, 6.693, -10.697], [-3.826, 6.721, -10.645], [9.532, 3.293, -10.555], [5.778, 3.368, -10.518], [1.93, 9.981, -10.513], [3.929, 0.03, -10.521], [-0.002, 6.647, -8.339], [5.776, 10.0, -8.289], [1.924, 3.305, -8.297], [3.865, 6.68, -8.297], [-3.837, 6.668, -8.26], [9.598, 3.329, -8.209], [5.779, 3.341, -8.186], [-1.911, 10.004, -8.195], [1.936, 9.996, -8.186], [0.009, 4.441, -7.488], [1.917, 7.75, -7.483], [-1.901, 7.762, -7.474], [5.779, 7.783, -7.478], [3.83, 4.453, -7.483], [1.919, 1.108, -7.461], [9.634, 1.106, -7.45], [7.695, 4.46, -7.442], [5.782, 1.117, -7.433], [7.693, 4.442, -5.104], [5.77, 7.773, -5.104], [9.616, 1.11, -5.104], [0.0, 4.442, -5.104], [-1.923, 7.773, -5.104], [1.923, 1.11, -5.104], [3.846, 4.442, -5.104], [1.923, 7.773, -5.104], [5.77, 1.11, -5.104], [-1.923, 5.552, -4.318], [-3.846, 8.883, -4.318], [0.0, 2.221, -4.318], [1.923, 5.552, -4.318], [0.0, 8.883, -4.318], [3.846, 2.221, -4.318], [5.77, 5.552, -4.318], [3.846, 8.883, -4.318], [7.693, 2.221, -4.318], [-1.923, 5.552, -1.963], [-3.846, 8.883, -1.963], [0.0, 2.221, -1.963], [1.923, 5.552, -1.963], [0.0, 8.883, -1.963], [3.846, 2.221, -1.963], [5.77, 5.552, -1.963], [3.846, 8.883, -1.963], [7.693, 2.221, -1.963], [0.0, 6.662, -1.178], [-1.923, 9.993, -1.178], [1.923, 3.331, -1.178], [3.846, 6.662, -1.178], [1.923, 9.993, -1.178], [5.77, 3.331, -1.178], [-3.846, 6.662, -1.178], [0.0, 0.0, -1.178], [-1.923, 3.331, -1.178], [0.0, 6.662, 1.178], [-1.923, 9.993, 1.178], [1.923, 3.331, 1.178], [3.846, 6.662, 1.178], [1.923, 9.993, 1.178], [5.77, 3.331, 1.178], [-3.846, 6.662, 1.178], [5.77, 9.993, 1.178], [-1.923, 3.331, 1.178], [1.923, 7.773, 1.963], [5.77, 1.11, 1.963], [3.846, 4.442, 1.963], [5.77, 7.773, 1.963], [9.616, 1.11, 1.963], [7.693, 4.442, 1.963], [-1.923, 7.773, 1.963], [1.923, 1.11, 1.963], [0.0, 4.442, 1.963], [1.923, 7.773, 4.318], [5.77, 1.11, 4.318], [3.846, 4.442, 4.318], [5.77, 7.773, 4.318], [9.616, 1.11, 4.318], [7.693, 4.442, 4.318], [-1.923, 7.773, 4.318], [1.923, 1.11, 4.318], [0.0, 4.442, 4.318], [3.846, 8.883, 5.104], [7.693, 2.221, 5.104], [5.77, 5.552, 5.104], [-3.846, 8.883, 5.104], [0.0, 2.221, 5.104], [-1.923, 5.552, 5.104], [0.0, 8.883, 5.104], [3.846, 2.221, 5.104], [1.923, 5.552, 5.104], [-1.93, 5.552, 7.446], [-3.854, 8.879, 7.451], [-0.01, 2.216, 7.457], [1.919, 5.557, 7.462], [3.851, 2.216, 7.466], [5.744, 5.537, 7.472], [7.69, 2.207, 7.469], [3.834, 8.886, 7.47], [0.005, 8.892, 7.487], [1.913, 3.325, 8.208], [7.681, 6.655, 8.203], [-1.933, 3.34, 8.228], [-0.017, 6.654, 8.239], [5.768, 9.982, 8.236], [-1.944, 9.985, 8.251], [3.835, 6.68, 8.268], [5.784, 3.313, 8.273], [1.93, 9.996, 8.32], [1.938, 3.34, 10.545], [-3.87, 6.654, 10.561], [-1.923, 3.353, 10.594], [-0.044, 6.642, 10.602], [5.763, 9.984, 10.606], [-1.982, 9.974, 10.621], [3.822, 6.659, 10.64], [5.764, 3.313, 10.649], [7.736, 0.025, 10.751], [3.829, 4.428, 11.471], [0.011, 4.409, 11.454], [5.733, 1.03, 11.448], [1.839, 7.778, 11.451], [-1.982, 7.738, 11.456], [1.871, 1.14, 11.464], [5.802, 7.758, 11.465], [7.712, 4.488, 11.472], [9.691, 1.174, 11.508], [-3.448, 6.851, 13.619], [-1.962, 4.405, 13.613], [-4.839, 9.345, 13.623], [0.925, 9.378, 13.732], [-0.556, 1.847, 13.797], [2.482, 6.86, 13.743], [-0.55, 6.948, 13.75], [-1.918, 9.309, 13.756], [5.294, 1.996, 13.752], [1.032, 4.347, 13.813], [5.224, 6.816, 13.822], [2.392, 1.997, 13.823], [6.62, 4.398, 13.826], [8.199, 1.845, 13.839], [3.812, 9.435, 13.849], [3.804, 4.386, 14.025], [4.005, 1.139, 15.99], [1.099, 6.17, 15.995], [8.342, 3.663, 16.01], [5.454, 8.662, 16.023], [-1.774, 6.16, 16.0], [-0.322, 8.654, 16.037], [6.926, 6.179, 16.055], [-3.21, 8.645, 16.005], [-0.335, 3.661, 16.027], [1.118, 1.148, 16.033], [6.884, 1.14, 16.037], [2.538, 8.662, 16.046], [9.792, 1.169, 16.092], [4.011, 6.172, 16.125], [5.461, 3.664, 16.123], [2.55, 3.656, 16.182], [5.635, 0.43, 18.313], [2.744, 5.439, 18.372], [-1.58, 2.94, 18.326], [-4.458, 7.933, 18.328], [4.196, 2.931, 18.363], [1.301, 7.932, 18.323], [-3.014, 5.437, 18.325], [-0.135, 0.436, 18.331], [1.286, 2.926, 18.377], [-1.585, 7.924, 18.34], [5.641, 5.436, 18.391], [8.511, 0.433, 18.347], [7.096, 2.942, 18.313], [4.202, 7.939, 18.326], [-0.129, 5.442, 18.31], [2.761, 0.436, 18.302], [2.937, 2.22, 20.608], [0.058, 7.205, 20.61], [7.271, 4.706, 20.632], [4.374, 9.703, 20.609], [1.5, 4.708, 20.632], [-1.382, 9.704, 20.584], [5.821, 7.207, 20.634], [8.706, 2.209, 20.606], [-1.382, 4.71, 20.594], [-4.275, 9.712, 20.578], [2.943, 7.217, 20.604], [5.845, 2.212, 20.582], [4.384, 4.711, 20.676], [1.49, 9.695, 20.635], [-2.847, 7.194, 20.635], [0.039, 2.207, 20.629]]}, "structure_relaxed_in_r2scan": {"lattice_angstrom": [[11.539, 0.0, 0.0], [-5.77, 9.993, 0.0], [-2.718, 2.434, 38.989]], "species": ["Al", "Al", "Al", "Al", "Al", "Al", "Al", "Al", "Al", "Al", "Nb", "Al", "Al", "Nb", "Nb", "Nb", "Al", "Nb", "Al", "Al", "Al", "Al", "Al", "Al", "Al", "Nb", "Al", "Al", "Nb", "Nb", "Al", "Al", "Si", "Si", "Si", "Si", "Si", "Si", "Si", "Si", "Si", "Si", "Si", "Si", "Si", "Si", "Si", "Si", "Si", "Si", "Si", "Si", "Si", "Si", "Si", "Si", "Si", "Si", "Si", "Si", "Si", "Si", "Si", "Si", "Si", "Si", "Si", "Si", "Si", "Si", "Si", "Si", "Si", "Si", "Si", "Si", "Si", "Si", "Si", "Si", "Si", "Si", "Si", "Si", "Si", "Si", "Si", "Si", "Si", "Si", "Si", "Si", "Si", "Si", "Si", "Si", "Si", "Si", "Si", "Si", "Si", "Si", "Si", "Si", "Si", "Si", "Si", "Si", "Si", "Si", "Si", "Si", "Si", "Si", "Si", "Si", "Si", "Si", "Si", "Si", "Si", "Si", "Si", "Si", "Si", "Si", "Si", "Si", "Si", "Si", "Si", "Si", "Si", "Si", "Si", "Si", "Si", "Si", "Si", "Si", "Si", "Si", "Si", "Si", "Si", "Si", "Si", "Si", "Si", "Si", "Si", "Si", "Si", "Si", "Si", "Si", "Si", "Si", "Si", "Si", "Si", "Si", "Si", "Si", "Si", "Si", "Si", "Si", "Si", "Si", "Si", "Si", "Si", "Si", "Si", "Si", "Nb", "Al", "Al", "Nb", "Nb", "Al", "Al", "Al", "Al", "Al", "Al", "Al", "Al", "Al", "Al", "Nb", "Nb", "Nb", "Nb", "Nb", "Al", "Al", "Al", "Al", "Al", "Al", "Al", "Al", "Al", "Al", "Al", "Al", "Al", "Al", "Al", "Al", "Al", "Al", "Al", "Al", "Nb", "Nb", "Nb", "Nb", "Al", "Al", "Al", "Al", "Al", "Al", "Al", "Al", "Al", "Al", "Al", "Al", "Nb", "Nb", "Nb", "Nb", "Al", "Al", "Al", "Al"], "cartesian_positions_angstrom": [[0.052, 6.54, -16.122], [1.504, 9.059, -16.147], [1.508, 4.048, -16.081], [-1.399, 9.055, -16.1], [-2.837, 6.545, -16.064], [4.405, 9.023, -16.053], [5.837, 6.544, -16.049], [0.04, 1.518, -16.106], [4.373, 4.023, -16.086], [2.948, 1.546, -16.058], [-4.27, 9.029, -16.081], [7.262, 4.054, -16.026], [8.736, 1.537, -16.017], [2.95, 6.534, -16.029], [-1.389, 4.055, -16.013], [5.829, 1.566, -16.012], [-1.232, 5.914, -13.849], [0.237, 8.393, -13.972], [0.269, 3.198, -13.864], [1.583, 5.81, -13.807], [3.017, 8.411, -13.848], [4.61, 5.713, -13.821], [1.666, 0.785, -13.826], [-2.62, 8.347, -13.811], [7.435, 0.766, -13.749], [3.172, 3.287, -13.799], [6.075, 8.352, -13.698], [5.968, 3.353, -13.743], [10.427, 0.788, -13.842], [7.479, 5.871, -13.73], [8.786, 3.252, -13.703], [4.514, 0.768, -13.694], [-2.004, 5.469, -11.46], [3.871, 8.966, -11.486], [-0.14, 2.193, -11.502], [5.856, 5.546, -11.479], [1.972, 5.489, -11.384], [-3.738, 8.93, -11.455], [0.04, 8.867, -11.453], [7.569, 2.146, -11.463], [3.903, 2.221, -11.449], [-0.022, 6.606, -10.655], [-5.712, 9.988, -10.65], [1.874, 3.246, -10.689], [3.902, 6.688, -10.693], [-3.824, 6.71, -10.599], [9.506, 3.265, -10.59], [5.75, 3.361, -10.532], [1.918, 9.942, -10.53], [3.94, 0.008, -10.55], [-0.003, 6.634, -8.278], [5.779, 9.994, -8.261], [1.911, 3.302, -8.289], [3.864, 6.674, -8.303], [-3.834, 6.664, -8.229], [9.576, 3.313, -8.231], [5.768, 3.342, -8.197], [-1.907, 9.999, -8.215], [1.933, 9.985, -8.202], [-0.012, 4.421, -7.478], [1.924, 7.747, -7.474], [-1.904, 7.766, -7.461], [5.772, 7.774, -7.469], [3.822, 4.452, -7.484], [1.927, 1.103, -7.457], [9.624, 1.099, -7.449], [7.686, 4.451, -7.441], [5.782, 1.116, -7.442], [7.693, 4.442, -5.104], [5.77, 7.773, -5.104], [9.616, 1.11, -5.104], [0.0, 4.442, -5.104], [-1.923, 7.773, -5.104], [1.923, 1.11, -5.104], [3.846, 4.442, -5.104], [1.923, 7.773, -5.104], [5.77, 1.11, -5.104], [-1.923, 5.552, -4.318], [-3.846, 8.883, -4.318], [0.0, 2.221, -4.318], [1.923, 5.552, -4.318], [0.0, 8.883, -4.318], [3.846, 2.221, -4.318], [5.77, 5.552, -4.318], [3.846, 8.883, -4.318], [7.693, 2.221, -4.318], [-1.923, 5.552, -1.963], [-3.846, 8.883, -1.963], [0.0, 2.221, -1.963], [1.923, 5.552, -1.963], [0.0, 8.883, -1.963], [3.846, 2.221, -1.963], [5.77, 5.552, -1.963], [3.846, 8.883, -1.963], [7.693, 2.221, -1.963], [0.0, 6.662, -1.178], [-1.923, 9.993, -1.178], [1.923, 3.331, -1.178], [3.846, 6.662, -1.178], [1.923, 9.993, -1.178], [5.77, 3.331, -1.178], [-3.846, 6.662, -1.178], [0.0, 0.0, -1.178], [-1.923, 3.331, -1.178], [0.0, 6.662, 1.178], [-1.923, 9.993, 1.178], [1.923, 3.331, 1.178], [3.846, 6.662, 1.178], [1.923, 9.993, 1.178], [5.77, 3.331, 1.178], [-3.846, 6.662, 1.178], [5.77, 9.993, 1.178], [-1.923, 3.331, 1.178], [1.923, 7.773, 1.963], [5.77, 1.11, 1.963], [3.846, 4.442, 1.963], [5.77, 7.773, 1.963], [9.616, 1.11, 1.963], [7.693, 4.442, 1.963], [-1.923, 7.773, 1.963], [1.923, 1.11, 1.963], [0.0, 4.442, 1.963], [1.923, 7.773, 4.318], [5.77, 1.11, 4.318], [3.846, 4.442, 4.318], [5.77, 7.773, 4.318], [9.616, 1.11, 4.318], [7.693, 4.442, 4.318], [-1.923, 7.773, 4.318], [1.923, 1.11, 4.318], [0.0, 4.442, 4.318], [3.846, 8.883, 5.104], [7.693, 2.221, 5.104], [5.77, 5.552, 5.104], [-3.846, 8.883, 5.104], [0.0, 2.221, 5.104], [-1.923, 5.552, 5.104], [0.0, 8.883, 5.104], [3.846, 2.221, 5.104], [1.923, 5.552, 5.104], [-1.91, 5.566, 7.442], [-3.83, 8.886, 7.445], [0.008, 2.222, 7.455], [1.938, 5.57, 7.465], [3.872, 2.221, 7.468], [5.757, 5.542, 7.47], [7.717, 2.233, 7.462], [3.87, 8.894, 7.463], [0.032, 8.903, 7.475], [1.932, 3.335, 8.202], [7.692, 6.661, 8.191], [-1.904, 3.361, 8.237], [0.0, 6.675, 8.233], [5.802, 9.992, 8.245], [-1.915, 9.986, 8.242], [3.858, 6.692, 8.281], [5.805, 3.323, 8.284], [1.967, 10.017, 8.277], [1.977, 3.357, 10.53], [-3.8, 6.685, 10.544], [-1.878, 3.363, 10.605], [0.015, 6.692, 10.59], [5.81, 10.003, 10.619], [-1.895, 9.985, 10.603], [3.86, 6.657, 10.656], [5.786, 3.34, 10.661], [7.8, 0.056, 10.67], [3.846, 4.433, 11.483], [0.061, 4.464, 11.412], [5.813, 1.045, 11.453], [1.895, 7.835, 11.456], [-1.929, 7.761, 11.473], [1.96, 1.149, 11.421], [5.859, 7.768, 11.491], [7.756, 4.519, 11.49], [9.733, 1.184, 11.519], [-3.519, 6.811, 13.589], [-1.981, 4.367, 13.664], [-4.877, 9.359, 13.668], [0.898, 9.362, 13.79], [-0.632, 1.812, 13.864], [2.434, 6.86, 13.754], [-0.572, 6.947, 13.772], [-1.928, 9.305, 13.773], [5.265, 1.96, 13.759], [0.978, 4.335, 13.803], [5.185, 6.783, 13.835], [2.34, 1.963, 13.815], [6.565, 4.385, 13.833], [8.177, 1.826, 13.87], [3.781, 9.43, 13.874], [3.755, 4.358, 14.033], [3.958, 1.129, 16.022], [1.065, 6.141, 16.026], [8.28, 3.667, 16.044], [5.425, 8.616, 16.054], [-1.807, 6.138, 16.038], [-0.33, 8.655, 16.064], [6.855, 6.143, 16.046], [-3.249, 8.633, 16.038], [-0.39, 3.664, 16.041], [1.089, 1.107, 16.045], [6.833, 1.138, 16.071], [2.511, 8.626, 16.077], [9.758, 1.156, 16.136], [3.974, 6.143, 16.142], [5.413, 3.652, 16.138], [2.492, 3.629, 16.165], [5.61, 0.422, 18.348], [2.715, 5.419, 18.387], [-1.609, 2.926, 18.354], [-4.482, 7.909, 18.348], [4.162, 2.917, 18.379], [1.276, 7.922, 18.354], [-3.053, 5.432, 18.348], [-0.166, 0.421, 18.357], [1.255, 2.912, 18.372], [-1.612, 7.914, 18.339], [5.607, 5.423, 18.401], [8.48, 0.418, 18.377], [7.052, 2.932, 18.338], [4.168, 7.918, 18.35], [-0.163, 5.427, 18.332], [2.724, 0.421, 18.325], [2.913, 2.208, 20.626], [0.03, 7.192, 20.629], [7.244, 4.699, 20.647], [4.352, 9.69, 20.638], [1.468, 4.697, 20.647], [-1.41, 9.696, 20.612], [5.793, 7.206, 20.653], [8.679, 2.2, 20.631], [-1.408, 4.704, 20.617], [-4.299, 9.7, 20.606], [2.916, 7.202, 20.637], [5.813, 2.207, 20.614], [4.366, 4.705, 20.686], [1.476, 9.698, 20.665], [-2.867, 7.195, 20.647], [0.031, 2.202, 20.649]]}}], "notes_on_the_results": {"notes": ["the search could add or remove atoms at the chemical potentials given, as if from a reservoir, and the interface energy includes what that gained; had the two crystals been their only source, with pure elements left over, the same cells would give 1.36 J/m², or less if those elements reacted in turn"]}, "run_times": ["structure search with the learned potential PET-MAD, 6 runs (188 to 240 atoms): 911 to 1,444 s each on 16 vCPUs (AMD EPYC).", "r²SCAN relaxation in our DFT code, 4 runs (219 to 240 atoms): 210 to 459 s each on 16 vCPUs (AMD EPYC, Intel Xeon).", "r²SCAN single point in our DFT code (219 atoms): 1,038 s on 16 vCPUs (AMD EPYC).", "r²SCAN single point in our DFT code, 2 runs (240 atoms): 135 to 137 s each on 60 vCPUs (AMD EPYC).", "r²SCAN single point in our DFT code (221 atoms): 356 s on 16 vCPUs (AMD EPYC)."]}